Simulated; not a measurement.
{"material": "amorphous SiO₂/largely crystalline HfO₂ with an oxide layer of 50% Gd and 50% Tm", "family": "dipole layers between amorphous silica and largely crystalline hafnia", "design": {"dopant": "Tm", "codopant": "Gd", "share": 50}, "added_cations_1e14_per_cm2": {"Gd": 3.63, "Tm": 3.63}, "method": "Learned potentials made this structure. NEP89 quenched the two films, and PET-MAD relaxed them, and then, with every mass set to 25 u, melted the middle of the stack at 5000 K, held it at 3200 K for 4.5 ps, cooled it to 1400 K in 9 ps and then to 100 K, and relaxed it. r²SCAN in VASP at 420 eV (PAW, Γ point, dipole correction) then relaxed it for up to 12 steps, towards 0.12 eV/Å. Atoms tagged 0 stayed where the potentials put them, and those tagged 2 moved as one body. A threshold shift is the vacuum step of a blank, which is the same stack with a layer of HfO₂, less this stack's. The learned potential is poor for open 4f shells, so it melted Y in place of Gd, and only the DFT relaxation tells the two apart. There Gd is trivalent, with its 4f electrons held in the core, so their levels are left out of the gap. The learned potential is poor for open 4f shells, so it melted Lu in place of Tm, and only the DFT relaxation tells the two apart. There Tm is trivalent, with its 4f electrons held in the core, so their levels are left out of the gap. Our DFT code has no PAW file of Eu, Gd or Yb with 4f in the core, so VASP calculated these cells. The undoped ones are our DFT code's.", "check_against_measurements": "This method missed its check: for six elements, differences between mean shifts were 0.32 V off, where 0.25 was allowed and predicting no change gives 0.44. That supports a large change's direction, and not its size. The other quantities are unchecked. Measured with Gd alone, in other stacks: about −0.35 V from a cap of unknown dose, though +0.11 V without the gate's silicon overlayer (Caraveo-Frescas et al., Applied Physics Letters, 2012). No measured shift was compared for Tm.", "limits": "There is no silicon channel, gate metal or fixed charge, and the layer was put at the interface by hand. The potentials have no explicit long-range electrostatics. PET-MAD's energies favour large dipoles more than r²SCAN's do, so it probably exaggerates differences between layers. The slab's free faces can set its gap. The melt's height is fixed by an assumed volume for each oxide, which the added thickness mostly repeats.", "note": "This is one small glass. Its step scatters from glass to glass by 0.6 to 1.2 V, depending on the layer, so only the mean of many is a prediction. A state's shares are of its weight inside VASP's PAW spheres, and another division would give other shares.", "caution": "Some of these results are doubtful; see the notes after them.", "zero_of_the_shifts": "The blank only adds HfO₂ to HfO₂, which should shift nothing, yet its vacuum step lies 0.26 ± 0.05 V from that of the stack with no layer, for an unknown cause. So the zero of these shifts is unsure by about that much, and those from the blank were mostly more negative than the measured ones.", "threshold_shift_of_all_cells_V": {"mean": -0.281, "standard_error": 0.082, "cells": 128, "mean_from_the_stack_with_no_layer": -0.016}, "r2SCAN": {"vacuum_step_hafnia_less_silica_eV": -2.207, "slab_gap_eV": 3.94, "highest_filled_state_shares": {"O": 0.92, "Si": 0.0, "Hf": 0.01, "Gd": 0.05, "Tm": 0.02}, "lowest_empty_state_shares": {"O": 0.15, "Si": 0.0, "Hf": 0.85, "Gd": 0.0, "Tm": 0.0}, "threshold_shift_V": -0.179, "largest_force_left_eV_per_angstrom": 0.199, "dopants": {"Gd": {"effective_coordination_number": 5.16, "oxygen_bond_angstrom": 2.26, "share_of_its_oxygens_on_Si": 0.38, "share_of_its_oxygens_on_Hf": 0.67}, "Tm": {"effective_coordination_number": 4.62, "oxygen_bond_angstrom": 2.163, "share_of_its_oxygens_on_Si": 0.41, "share_of_its_oxygens_on_Hf": 0.47}}, "Si_O_Si_bridges": 42, "oxygens_on_one_Si": 12, "O_O_bonds": 0}, "structure_from_the_learned_potentials": {"cell_angstrom": [10.5, 10.5, 29.0], "elements": "O Si Si Si O O O Si O O O Si Si O Si O Si Si Si O Si O O Si O O O Si Si O O O O O Si O O Si O O Si O O O O Si O O Si O O O O Si O Si O O O Si Si O O Si O O O O O O O O Hf O O Hf O O O O Hf O O Hf Hf O Hf O O O Hf O Hf O O O O O Hf O Hf O O O Hf O O Hf O O Hf Hf O O Hf O O O O Hf Hf O O O O Hf O Hf O O Hf O O O Hf O O O Hf O Hf O O Hf Gd Tm O O O Gd O Gd Tm Tm Tm O O O Gd O O O O O", "tags": "11100011111001000110111001011001110001011000001100101011000001110010000121212211121221122211111221212111221211112122221122111122221211222222112111111111111111111111", "positions_angstrom": [[4.961, 4.775, 12.018], [4.291, 3.474, 11.349], [6.562, 7.139, 9.082], [1.159, 3.825, 5.879], [6.919, 7.622, 5.894], [6.469, 1.469, 6.116], [10.352, 4.528, 10.003], [0.063, 5.387, 11.445], [9.443, 2.459, 15.178], [7.11, 0.848, 13.13], [2.906, 8.323, 10.864], [8.874, 3.632, 6.204], [10.361, 4.846, 8.379], [1.262, 8.967, 16.03], [3.841, 4.795, 5.682], [1.033, 4.197, 7.465], [7.846, 0.888, 6.793], [8.18, 0.747, 9.938], [3.279, 9.725, 10.128], [4.77, 3.497, 5.284], [5.956, 9.353, 11.129], [9.795, 0.664, 10.056], [1.259, 2.135, 13.833], [8.081, 8.376, 6.778], [1.217, 0.791, 8.115], [7.218, 5.913, 9.822], [1.856, 8.238, 7.296], [0.469, 8.958, 14.602], [0.554, 10.471, 9.322], [8.982, 2.022, 6.498], [10.392, 9.069, 8.748], [5.368, 2.289, 11.617], [4.62, 10.262, 10.885], [3.166, 7.027, 13.13], [2.26, 1.358, 7.013], [3.602, 4.779, 7.282], [3.718, 9.927, 8.506], [6.882, 2.09, 12.182], [2.317, 4.683, 5.09], [7.779, 2.083, 10.795], [1.898, 3.465, 13.143], [7.567, 8.204, 8.338], [1.594, 2.268, 5.864], [10.159, 4.002, 5.252], [4.715, 6.122, 5.361], [6.066, 3.047, 6.167], [1.08, 6.651, 11.416], [7.383, 10.029, 10.652], [0.318, 7.854, 7.772], [0.245, 6.421, 8.545], [1.822, 10.45, 10.342], [8.157, 9.908, 6.237], [0.668, 4.331, 12.532], [4.162, 3.597, 8.224], [7.308, 3.39, 13.074], [2.104, 7.69, 12.163], [7.372, 3.883, 5.642], [3.384, 2.216, 7.825], [7.768, 0.681, 8.379], [3.17, 9.232, 7.13], [5.41, 7.195, 6.371], [4.097, 3.842, 9.784], [5.768, 8.031, 10.205], [0.202, 1.535, 14.922], [5.585, 6.609, 7.886], [2.811, 0.039, 6.236], [2.849, 3.024, 11.898], [9.612, 7.793, 6.651], [8.996, 4.578, 7.527], [4.389, 8.449, 6.439], [5.712, 3.369, 7.738], [1.237, 8.719, 13.152], [4.271, 10.492, 23.481], [1.9, 7.128, 18.284], [5.743, 10.494, 22.096], [3.294, 10.481, 19.806], [2.978, 8.75, 23.853], [8.263, 6.992, 21.902], [1.913, 10.414, 18.304], [7.125, 8.67, 20.273], [0.658, 1.565, 18.361], [8.266, 3.493, 21.903], [9.519, 5.075, 19.442], [4.271, 3.493, 23.484], [6.855, 5.246, 22.388], [4.306, 4.216, 18.516], [0.737, 5.446, 18.302], [5.738, 6.994, 22.094], [0.172, 1.742, 23.904], [0.171, 8.744, 23.907], [6.283, 10.257, 14.601], [9.496, 2.074, 19.36], [8.086, 3.517, 19.758], [9.874, 10.424, 18.165], [2.123, 5.297, 20.178], [3.018, 10.494, 21.896], [5.419, 8.742, 23.909], [1.836, 8.744, 20.213], [9.523, 3.493, 23.484], [6.549, 1.436, 15.808], [1.604, 5.247, 22.382], [7.153, 1.712, 20.264], [4.452, 10.049, 17.993], [1.777, 1.63, 20.211], [1.608, 1.745, 22.381], [0.487, 6.996, 22.091], [7.07, 5.326, 20.22], [6.858, 1.743, 22.389], [4.415, 8.796, 20.214], [1.069, 1.517, 16.331], [5.808, 8.686, 18.722], [8.469, 6.932, 19.714], [5.743, 3.494, 22.097], [6.935, 3.514, 18.084], [1.607, 8.746, 22.38], [0.492, 10.495, 22.09], [0.17, 5.244, 23.907], [5.416, 5.244, 23.91], [7.452, 5.235, 16.167], [3.09, 3.345, 19.788], [9.521, 6.994, 23.484], [8.269, 10.487, 21.904], [4.708, 5.188, 16.076], [4.318, 1.703, 19.768], [1.595, 3.438, 18.399], [8.431, 0.037, 19.683], [3.016, 3.496, 21.9], [9.526, 10.491, 23.483], [8.229, 5.246, 23.858], [8.232, 1.746, 23.859], [0.56, 8.763, 18.451], [2.976, 5.249, 23.853], [10.351, 10.497, 14.473], [1.036, 5.015, 16.504], [6.856, 8.744, 22.387], [3.011, 7.003, 21.898], [0.49, 3.496, 22.092], [2.979, 1.746, 23.852], [4.268, 6.995, 23.482], [5.42, 1.743, 23.91], [3.184, 7.122, 19.814], [7.055, 10.301, 18.291], [8.229, 8.743, 23.86], [5.888, 5.311, 17.661], [2.98, 0.051, 16.244], [2.928, 3.909, 16.365], [9.615, 8.664, 19.919], [9.842, 7.116, 17.908], [6.775, 6.298, 13.356], [5.654, 1.626, 17.88], [9.765, 7.847, 14.633], [8.12, 7.853, 13.084], [8.428, 7.106, 16.222], [7.594, 3.213, 15.23], [7.171, 5.083, 11.709], [3.78, 2.012, 16.78], [6.23, 8.98, 12.674], [2.887, 4.183, 14.217], [4.618, 5.823, 13.898], [4.737, 6.885, 18.538], [4.424, 9.987, 14.836], [9.141, 5.976, 11.981], [7.289, 8.625, 15.198], [7.187, 7.155, 18.076]]}, "structure_after_r2SCAN": {"cell_angstrom": [10.5, 10.5, 29.0], "elements": "O Si Si Si O O O Si O O O Si Si O Si O Si Si Si O Si O O Si O O O Si Si O O O O O Si O O Si O O Si O O O O Si O O Si O O O O Si O Si O O O Si Si O O Si O O O O O O O O Hf O O Hf O O O O Hf O O Hf Hf O Hf O O O Hf O Hf O O O O O Hf O Hf O O O Hf O O Hf O O Hf Hf O O Hf O O O O Hf Hf O O O O Hf O Hf O O Hf O O O Hf O O O Hf O Hf O O Hf Gd Tm O O O Gd O Gd Tm Tm Tm O O O Gd O O O O O", "tags": "11100011111001000110111001011001110001011000001100101011000001110010000121212211121221122211111221212111221211112122221122111122221211222222112111111111111111111111", "positions_angstrom": [[5.067, 4.576, 11.99], [4.316, 3.344, 11.278], [6.557, 7.145, 9.06], [1.159, 3.825, 5.879], [6.919, 7.622, 5.894], [6.469, 1.469, 6.116], [10.393, 4.378, 9.94], [0.168, 5.156, 11.386], [9.459, 2.065, 14.93], [7.054, 0.653, 13.044], [2.881, 8.179, 10.7], [8.874, 3.632, 6.204], [10.361, 4.846, 8.379], [1.217, 8.551, 15.878], [3.841, 4.795, 5.682], [1.033, 4.197, 7.465], [7.846, 0.888, 6.793], [8.178, 0.713, 9.927], [3.263, 9.645, 10.105], [4.77, 3.497, 5.284], [5.93, 9.286, 11.078], [9.79, 0.628, 10.071], [1.326, 1.798, 13.631], [8.081, 8.376, 6.778], [1.217, 0.791, 8.115], [7.276, 6.003, 9.883], [1.856, 8.238, 7.296], [0.507, 8.594, 14.406], [0.562, 10.463, 9.321], [8.982, 2.022, 6.498], [10.392, 9.069, 8.748], [5.35, 2.112, 11.501], [4.559, 10.156, 10.957], [3.389, 6.853, 12.968], [2.26, 1.358, 7.013], [3.602, 4.779, 7.282], [3.718, 9.927, 8.506], [6.825, 1.93, 12.153], [2.317, 4.683, 5.09], [7.784, 2.052, 10.802], [1.911, 3.176, 12.976], [7.567, 8.204, 8.338], [1.594, 2.268, 5.864], [10.159, 4.002, 5.252], [4.715, 6.122, 5.361], [6.066, 3.047, 6.167], [1.29, 6.31, 11.35], [7.348, 9.996, 10.614], [0.318, 7.854, 7.772], [0.245, 6.421, 8.545], [1.82, 10.384, 10.349], [8.157, 9.908, 6.237], [0.634, 4.024, 12.455], [4.162, 3.597, 8.224], [7.204, 3.202, 13.09], [2.262, 7.436, 12.025], [7.372, 3.883, 5.642], [3.384, 2.216, 7.825], [7.768, 0.681, 8.379], [3.17, 9.232, 7.13], [5.41, 7.195, 6.371], [4.127, 3.872, 9.769], [5.684, 8.038, 10.094], [0.242, 1.177, 14.685], [5.585, 6.609, 7.886], [2.811, 0.039, 6.236], [2.855, 2.83, 11.708], [9.612, 7.793, 6.651], [8.996, 4.578, 7.527], [4.389, 8.449, 6.439], [5.712, 3.369, 7.738], [1.358, 8.415, 13.018], [4.333, 10.008, 23.15], [1.941, 6.66, 17.974], [5.806, 10.01, 21.765], [3.326, 9.982, 19.506], [3.041, 8.266, 23.522], [8.326, 6.508, 21.57], [1.939, 9.963, 18.027], [7.174, 8.169, 19.977], [0.715, 1.12, 18.101], [8.329, 3.009, 21.571], [9.565, 4.61, 19.144], [4.333, 3.009, 23.152], [6.917, 4.762, 22.056], [4.551, 3.671, 18.419], [0.765, 4.994, 18.014], [5.8, 6.51, 21.762], [0.234, 1.259, 23.573], [0.234, 8.26, 23.575], [6.339, 9.886, 14.447], [9.553, 1.606, 19.092], [8.172, 3.055, 19.442], [9.932, 9.99, 17.88], [2.181, 4.83, 19.866], [3.08, 10.01, 21.564], [5.481, 8.258, 23.578], [1.882, 8.266, 19.896], [9.585, 3.009, 23.153], [6.53, 1.007, 15.672], [1.667, 4.764, 22.05], [7.191, 1.265, 19.932], [4.493, 9.598, 17.753], [1.81, 1.164, 19.916], [1.67, 1.261, 22.049], [0.549, 6.512, 21.76], [7.116, 4.845, 19.877], [6.92, 1.259, 22.058], [4.456, 8.313, 19.928], [1.102, 1.144, 16.093], [5.85, 8.222, 18.454], [8.522, 6.486, 19.387], [5.805, 3.01, 21.765], [7.138, 3.063, 17.698], [1.67, 8.262, 22.048], [0.554, 10.011, 21.759], [0.232, 4.761, 23.575], [5.479, 4.76, 23.578], [7.332, 4.879, 15.877], [3.156, 2.861, 19.499], [9.583, 6.51, 23.152], [8.331, 10.003, 21.572], [4.659, 4.77, 15.976], [4.322, 1.194, 19.577], [1.666, 2.998, 18.12], [8.503, -0.427, 19.368], [3.078, 3.012, 21.568], [9.588, 10.007, 23.151], [8.292, 4.762, 23.526], [8.294, 1.262, 23.527], [0.607, 8.306, 18.088], [3.038, 4.765, 23.521], [10.406, 10.132, 14.25], [0.999, 4.544, 16.227], [6.919, 8.26, 22.055], [3.074, 6.519, 21.566], [0.553, 3.012, 21.76], [3.042, 1.262, 23.521], [4.33, 6.511, 23.15], [5.482, 1.259, 23.578], [3.216, 6.658, 19.503], [7.11, 9.816, 18.037], [8.292, 8.259, 23.528], [5.952, 4.871, 17.466], [3.044, -0.361, 15.99], [2.918, 3.467, 16.091], [9.652, 8.207, 19.572], [9.871, 6.642, 17.606], [6.974, 6.115, 13.203], [5.72, 1.215, 17.745], [9.825, 7.479, 14.355], [8.266, 7.695, 12.74], [8.437, 6.674, 15.876], [7.593, 2.788, 15.183], [7.319, 4.818, 11.58], [3.8, 1.6, 16.609], [6.27, 8.773, 12.565], [2.914, 3.902, 14.019], [4.822, 5.651, 13.851], [4.782, 6.426, 18.272], [4.526, 9.426, 14.7], [9.262, 5.797, 11.862], [7.42, 8.333, 15.018], [7.23, 6.72, 17.787]]}, "notes_on_the_results": {"known_limit": "Where our DFT code holds a lanthanide's 4f shell in the core, it uses pslibrary's PAW files with an added f projector. That projector was set by agreement with VASP, so a repeat in VASP isn't wholly independent. "}, "run_times": ["melt and quench of 2 cells with the learned potential PET-MAD, 64 runs (164 atoms): 3,252 to 5,712 s each on 4 vCPUs (AMD EPYC, Intel Xeon).", "r²SCAN relaxation in VASP, 128 runs (164 atoms): 1,380 to 11,804 s each on 16 vCPUs (AMD EPYC, Intel Xeon).", "HSE06 single point in VASP, 4 runs (164 atoms): 1,364 to 2,276 s each on 16 vCPUs (AMD EPYC)."]}